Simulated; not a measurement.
{"material": "amorphous Al₀.₆Si₀.₄O₁.₇ on monolayer WS₂", "family": "amorphous insulators on monolayer channels", "design": {"channel": "WS2", "host": "Al", "guest": "Si", "share": 0.4, "nitrogen": 0}, "what": "one periodic stack of amorphous Al₀.₆Si₀.₄O₁.₇ and monolayer WS₂, with two interfaces", "formula": "Al30W12H8O89S24Si20", "method": "A stack is periodic, with one perfect trigonal prismatic sheet of 12 formula units between the two faces of a film of the insulator. The film was melted and quenched alone by the learned potential PET-MAD, with every mass set to 25 u, and four hydrogens on each face, which extra anions balance (two H₂O in an oxide). Restraints kept it within 21 Å, the anions apart, and each hydrogen on an anion near its face. That potential, with D3's dispersion, laid the sheet on the film and set the stack's height. Then r²SCAN+rVV10 relaxed its atoms for up to about eight steps at Γ, and r²SCAN at one other k-point lined up the sheet and the film's middle by the potentials at their atoms. The insulator's edges are medians over 6 cells of the glass alone, which PET-MAD quenched and r²SCAN relaxed. They are from PBE0 with 1/ε∞ of exact exchange, in one snapshot of PET-MAD's zero-point and 300 K vibrations. The sheet is cut from the 2H crystal, as r²SCAN+rVV10 relaxes that. Its edges are the free sheet's in HSE06, each moved as spin–orbit coupling moves r²SCAN's. The code is our DFT code, but for the crystal, the spin–orbit shifts and the glass's ε∞, which are VASP's.", "check_against_measurements": {"summary": "This method failed its check, against 20 barriers for holes by photoemission on MoS₂ and WS₂ of one or more layers. A change of insulator was 1.31 eV off (root mean square), where 0.5 was allowed and predicting no change gives 1.28. The values were 1.0 eV off, and the worst, one each of TiO₂ and ZnO, 2.5 eV. Three changes of channel on silica were 0.95 eV off, against 0.57. Six conduction edges by internal photoemission were from 0.4 eV too low to 1.4 eV too high. These figures are from before hydrogen was tethered to the anions in the melt. The channel's gap, which the barrier for electrons subtracts, is unchecked, as are the density, the permittivity and the bonds.", "properties": {}}, "caveats": ["The barriers rest on the dipoles of the film's faces, which the potential and the assumed amount of hydrogen set, and the standard errors leave that out. The potential feels no long-range field, and nothing keeps a film unpolarised. So a stack's barriers are for the film's middle, between faces whose own can differ by 2 eV. An insulator that is grown on a sheet may meet it quite differently, and its screening of the sheet's gap isn't included.", "A stack has a gap if r²SCAN gives it over 0.3 eV at its one k-point. The others are averaged in, and the mean is unsound if they are the majority.", "By our own rule, a cell is partly crystallised if its cations' strongest Bragg peak is over half a perfect crystal's. Glassy ones have 0.15 to 0.4 of it, and some lie between.", "The hybrid's gaps of these glasses can miss those of real films by about 2 eV either way. Silica's is 9.9 eV against a measured 8.9 (Afanas'ev and Stesmans, 2000).", "The quick quench leaves defects in some films, such as molecules of water, or silicon with under four anions."], "against_photoemission": "This very pair wasn't compared. In the check's Al₂O₃ on monolayer WS₂, the barrier for holes is 0.32 eV above one group's measured value. This design may miss by another amount.", "this_stack": {"electron_barrier_ev": 1.931, "hole_barrier_ev": 4.119, "r2scan_gap_at_one_k_point_ev": 2.424}, "mean_of_all_stacks": {"electron_barrier_ev": 2.012, "hole_barrier_ev": 4.038, "percent_with_a_gap": 100.0}, "partly_crystallised": false, "strongest_bragg_peak_of_the_cations": 0.209, "closest_pair_across_without_hydrogen": {"atoms": "S–O", "angstrom": 2.93}, "hydrogens_on_no_anion": 0, "quench_ps": 13.8, "structure_from_learned_potential": {"lattice_angstrom": [[10.97, 0.0, 0.0], [-5.485, 9.5, 0.0], [0.0, 0.0, 26.504]], "sites_fractional": [["W", 0.186, 0.6429, 0.0597], ["S", 0.8528, 0.3096, 0.0008], ["S", 0.854, 0.3103, 0.119], ["W", 0.3534, 0.975, 0.0606], ["S", 0.0195, 0.643, 0.0006], ["S", 0.0198, 0.6439, 0.1188], ["W", 0.1861, 0.1423, 0.0601], ["S", 0.8527, 0.808, 0.0002], ["S", 0.8529, 0.8097, 0.1185], ["W", 0.3527, 0.4771, 0.0605], ["S", 0.0212, 0.1439, 0.0005], ["S", 0.0187, 0.1428, 0.1182], ["W", 0.5197, 0.8092, 0.0602], ["S", 0.1873, 0.4768, 0.0008], ["S", 0.1854, 0.4764, 0.1187], ["W", 0.521, 0.3096, 0.0606], ["S", 0.1886, 0.9771, 0.001], ["S", 0.186, 0.976, 0.1191], ["W", 0.6867, 0.6426, 0.0599], ["S", 0.3535, 0.3108, 0.0024], ["S", 0.353, 0.3094, 0.1192], ["W", 0.8539, 0.9754, 0.059], ["S", 0.5196, 0.6425, 0.0012], ["S", 0.5198, 0.643, 0.1188], ["W", 0.6884, 0.1425, 0.0602], ["S", 0.3541, 0.8097, 0.0015], ["S", 0.3523, 0.8082, 0.119], ["W", 0.8532, 0.4766, 0.0599], ["S", 0.5212, 0.1416, 0.0024], ["S", 0.522, 0.1424, 0.1187], ["W", 0.0195, 0.8095, 0.0596], ["S", 0.6856, 0.4752, 0.0011], ["S", 0.6868, 0.4769, 0.1192], ["W", 0.0199, 0.3102, 0.0596], ["S", 0.6858, 0.9755, 0.0006], ["S", 0.6891, 0.9758, 0.118], ["O", 0.2957, 0.0036, 0.46], ["O", 0.3562, 0.053, 0.747], ["O", 0.9971, 0.4437, 0.6105], ["O", 0.779, 0.0005, 0.4145], ["Al", 0.4319, 0.8304, 0.6589], ["Si", 0.7209, 0.1069, 0.405], ["Al", 0.4748, 0.571, 0.2443], ["O", 0.5241, 0.8803, 0.5971], ["Si", 0.6608, 0.8719, 0.624], ["O", 0.84, 0.2831, 0.6985], ["O", 0.522, 0.0411, 0.3039], ["Al", 0.1772, 0.8185, 0.6181], ["Al", 0.5284, 0.2585, 0.6037], ["O", 0.7673, 0.2171, 0.4529], ["O", 0.8021, 0.7686, 0.6978], ["O", 0.0495, 0.7222, 0.4667], ["Al", 0.094, 0.9963, 0.6436], ["O", 0.0668, 0.1699, 0.3218], ["O", 0.5062, 0.2876, 0.8024], ["Si", 0.4586, 0.9245, 0.3453], ["O", 0.463, 0.2374, 0.6738], ["Al", 0.51, 0.4076, 0.3124], ["O", 0.9611, 0.6378, 0.8358], ["Si", 0.2261, 0.2878, 0.6116], ["O", 0.5113, 0.0171, 0.6803], ["O", 0.2867, 0.7336, 0.4483], ["O", 0.9945, 0.2885, 0.5315], ["Si", 0.9404, 0.6268, 0.2994], ["O", 0.5017, 0.567, 0.3181], ["O", 0.4957, 0.9514, 0.5017], ["Al", 0.9098, 0.6835, 0.4191], ["O", 0.4512, 0.7316, 0.8867], ["O", 0.6034, 0.7253, 0.4048], ["O", 0.7708, 0.2054, 0.357], ["Si", 0.7949, 0.6029, 0.8431], ["O", 0.8938, 0.9322, 0.7846], ["O", 0.715, 0.7897, 0.5897], ["O", 0.9969, 0.412, 0.8861], ["O", 0.9534, 0.4493, 0.7799], ["Al", 0.8595, 0.426, 0.6483], ["Al", 0.1225, 0.2029, 0.7268], ["Al", 0.3805, 0.0456, 0.8803], ["O", 0.5709, 0.1331, 0.866], ["O", 0.6089, 0.7471, 0.7789], ["O", 0.3241, 0.5637, 0.2261], ["O", 0.138, 0.9952, 0.3183], ["O", 0.7849, 0.5089, 0.4225], ["Si", 0.0835, 0.4317, 0.5632], ["O", 0.0126, 0.8153, 0.6327], ["Al", 0.4536, 0.3952, 0.5324], ["Si", 0.6784, 0.7088, 0.5329], ["O", 0.0223, 0.2581, 0.7552], ["O", 0.5215, 0.5754, 0.5316], ["O", 0.8383, 0.4114, 0.5142], ["Si", 0.1908, 0.1517, 0.3467], ["O", 0.8732, 0.8188, 0.4235], ["Si", 0.7462, 0.8455, 0.4343], ["O", 0.1053, 0.1266, 0.6056], ["O", 0.8143, 0.6503, 0.2765], ["O", 0.5957, 0.371, 0.5501], ["Al", 0.0467, 0.5371, 0.8402], ["O", 0.3531, 0.2769, 0.4862], ["O", 0.7559, 0.1665, 0.7857], ["Si", 0.3948, 0.0704, 0.689], ["O", 0.7554, 0.5749, 0.783], ["Al", 0.6167, 0.6875, 0.7211], ["O", 0.7092, 0.9537, 0.858], ["O", 0.3008, 0.8805, 0.3609], ["Al", 0.7446, 0.3095, 0.3128], ["O", 0.4607, 0.0842, 0.5826], ["O", 0.1662, 0.1472, 0.2264], ["O", 0.0914, 0.7376, 0.2743], ["Al", 0.392, 0.914, 0.4498], ["O", 0.5326, 0.5178, 0.7007], ["O", 0.2232, 0.6513, 0.8299], ["Si", 0.5402, 0.0117, 0.5561], ["O", 0.9886, 0.7099, 0.3572], ["O", 0.6208, 0.3542, 0.3293], ["Al", 0.7731, 0.505, 0.547], ["O", 0.4765, 0.7894, 0.3334], ["Al", 0.0363, 0.0474, 0.2743], ["Si", 0.3582, 0.786, 0.8529], ["O", 0.5564, 0.7738, 0.6721], ["Al", 0.3491, 0.2265, 0.2444], ["O", 0.5276, 0.9422, 0.2056], ["Al", 0.7437, 0.8324, 0.8218], ["O", 0.4401, 0.2216, 0.9082], ["O", 0.2702, 0.0648, 0.8365], ["Si", 0.8927, 0.2871, 0.7575], ["O", 0.5398, 0.9968, 0.4015], ["O", 0.1875, 0.8448, 0.5556], ["O", 0.2864, 0.2437, 0.7568], ["O", 0.9023, 0.9143, 0.2431], ["O", 0.3787, 0.3107, 0.593], ["O", 0.7137, 0.4634, 0.8776], ["O", 0.0424, 0.0232, 0.7048], ["O", 0.0177, 0.7866, 0.745], ["O", 0.8985, 0.4672, 0.3004], ["O", 0.2558, 0.9928, 0.6533], ["O", 0.4087, 0.1218, 0.2244], ["O", 0.2574, 0.7479, 0.6532], ["O", 0.2153, 0.1568, 0.4053], ["O", 0.2137, 0.4136, 0.5865], ["O", 0.4616, 0.9005, 0.8114], ["O", 0.7613, 0.0228, 0.6485], ["O", 0.3203, 0.8732, 0.8943], ["O", 0.8919, 0.5534, 0.6965], ["Al", 0.9202, 0.6012, 0.7619], ["O", 0.6905, 0.2758, 0.6303], ["Si", 0.773, 0.771, 0.2645], ["O", 0.146, 0.5707, 0.5267], ["O", 0.2397, 0.3068, 0.6748], ["Al", 0.8636, 0.6707, 0.6588], ["O", 0.0329, 0.4904, 0.4352], ["Al", 0.4078, 0.3506, 0.7045], ["Al", 0.5843, 0.3014, 0.8613], ["Si", 0.5771, 0.7241, 0.3455], ["Al", 0.5331, 0.0778, 0.24], ["O", 0.7285, 0.8139, 0.318], ["O", 0.1047, 0.0262, 0.4948], ["Al", 0.8526, 0.4117, 0.4457], ["Si", 0.9386, 0.8733, 0.7385], ["Al", 0.7049, 0.1429, 0.6625], ["Al", 0.151, 0.8425, 0.3282], ["Al", 0.6285, 0.0427, 0.8255], ["Al", 0.134, 0.8843, 0.5016], ["O", 0.6381, 0.7096, 0.228], ["Si", 0.2454, 0.1269, 0.4632], ["O", 0.7731, 0.728, 0.864], ["Al", 0.8245, 0.2411, 0.5194], ["O", 0.708, 0.2312, 0.2489], ["O", 0.3364, 0.2518, 0.3149], ["O", 0.7932, 0.6611, 0.5231], ["O", 0.8114, 0.5438, 0.6112], ["Si", 0.135, 0.623, 0.4697], ["O", 0.7024, 0.8312, 0.4933], ["O", 0.4704, 0.4084, 0.2442], ["O", 0.7078, 0.1116, 0.558], ["Si", 0.3527, 0.1591, 0.7896], ["H", 0.1475, 0.0978, 0.1943], ["H", 0.7669, 0.2914, 0.2223], ["H", 0.3052, 0.64, 0.228], ["H", 0.5823, 0.8994, 0.2146], ["H", 0.6398, 0.8921, 0.8832], ["H", 0.4594, 0.6578, 0.8702], ["H", 0.3764, 0.2549, 0.9162], ["H", 0.0603, 0.4219, 0.9127]]}, "structure_after_r2scan": {"lattice_angstrom": [[10.97, 0.0, 0.0], [-5.485, 9.5, 0.0], [0.0, 0.0, 26.504]], "sites_fractional": [["W", 0.162, 0.5862, 0.0614], ["S", 0.8292, 0.2531, 0.0015], ["S", 0.8282, 0.2521, 0.1201], ["W", 0.3287, 0.9187, 0.0613], ["S", 0.9955, 0.5862, 0.0018], ["S", 0.995, 0.5859, 0.1205], ["W", 0.1614, 0.085, 0.0617], ["S", 0.8287, 0.7513, 0.0017], ["S", 0.8291, 0.7524, 0.1204], ["W", 0.3279, 0.4205, 0.0618], ["S", 0.996, 0.0857, 0.0019], ["S", 0.994, 0.0855, 0.1201], ["W", 0.4951, 0.7526, 0.0612], ["S", 0.1622, 0.42, 0.002], ["S", 0.1606, 0.419, 0.1208], ["W", 0.4963, 0.253, 0.0611], ["S", 0.1625, 0.9198, 0.0021], ["S", 0.1621, 0.9185, 0.1209], ["W", 0.6624, 0.5857, 0.0613], ["S", 0.3269, 0.2533, 0.0036], ["S", 0.33, 0.2538, 0.1205], ["W", 0.8286, 0.918, 0.0607], ["S", 0.4952, 0.5856, 0.0022], ["S", 0.4957, 0.5862, 0.1204], ["W", 0.6626, 0.0853, 0.0605], ["S", 0.3284, 0.7521, 0.0021], ["S", 0.3287, 0.7526, 0.1207], ["W", 0.8287, 0.4194, 0.061], ["S", 0.495, 0.0852, 0.0019], ["S", 0.4973, 0.0866, 0.1193], ["W", 0.9955, 0.7526, 0.0612], ["S", 0.6621, 0.4193, 0.002], ["S", 0.6625, 0.419, 0.1207], ["W", 0.9955, 0.2529, 0.0609], ["S", 0.6617, 0.9179, 0.0013], ["S", 0.6634, 0.9194, 0.1196], ["O", 0.3023, 0.017, 0.4606], ["O", 0.3628, 0.0652, 0.7468], ["O", 0.0023, 0.4587, 0.6098], ["O", 0.7795, 0.0125, 0.4133], ["Al", 0.4392, 0.8448, 0.6591], ["Si", 0.7229, 0.1207, 0.405], ["Al", 0.4737, 0.585, 0.2423], ["O", 0.5321, 0.8969, 0.5974], ["Si", 0.669, 0.8879, 0.624], ["O", 0.8513, 0.2997, 0.6974], ["O", 0.5203, 0.0603, 0.3055], ["Al", 0.1846, 0.8333, 0.6174], ["Al", 0.535, 0.2734, 0.6039], ["O", 0.7726, 0.2303, 0.4532], ["O", 0.8106, 0.7839, 0.6977], ["O", 0.0542, 0.7359, 0.4657], ["Al", 0.1019, 0.0116, 0.6433], ["O", 0.0642, 0.1754, 0.3244], ["O", 0.5156, 0.2998, 0.8027], ["Si", 0.4605, 0.9397, 0.3453], ["O", 0.4691, 0.252, 0.674], ["Al", 0.5081, 0.4207, 0.3105], ["O", 0.9712, 0.6512, 0.8355], ["Si", 0.2334, 0.3032, 0.6123], ["O", 0.5186, 0.0316, 0.68], ["O", 0.2925, 0.7475, 0.449], ["O", 0.0016, 0.3036, 0.5311], ["Si", 0.9424, 0.6392, 0.2976], ["O", 0.5017, 0.5809, 0.3171], ["O", 0.5038, 0.9652, 0.5022], ["Al", 0.9139, 0.6975, 0.4176], ["O", 0.4624, 0.7383, 0.8838], ["O", 0.6062, 0.7373, 0.4042], ["O", 0.7703, 0.2209, 0.3575], ["Si", 0.8056, 0.6174, 0.8431], ["O", 0.9043, 0.9475, 0.7847], ["O", 0.7216, 0.8054, 0.5892], ["O", 0.0036, 0.416, 0.8806], ["O", 0.9634, 0.4654, 0.7783], ["Al", 0.8658, 0.4407, 0.6484], ["Al", 0.1314, 0.2159, 0.7278], ["Al", 0.3949, 0.057, 0.8809], ["O", 0.5849, 0.1477, 0.8655], ["O", 0.6202, 0.7644, 0.7791], ["O", 0.3212, 0.5774, 0.2271], ["O", 0.1444, 0.0082, 0.3163], ["O", 0.7905, 0.5228, 0.422], ["Si", 0.0898, 0.4462, 0.5632], ["O", 0.0204, 0.8305, 0.6323], ["Al", 0.4596, 0.4095, 0.5325], ["Si", 0.6846, 0.7239, 0.5326], ["O", 0.0326, 0.2739, 0.7551], ["O", 0.5278, 0.59, 0.532], ["O", 0.8435, 0.4256, 0.5138], ["Si", 0.1946, 0.163, 0.346], ["O", 0.8766, 0.8324, 0.4229], ["Si", 0.7487, 0.8582, 0.4334], ["O", 0.1123, 0.1422, 0.6056], ["O", 0.8179, 0.6634, 0.2739], ["O", 0.6019, 0.3857, 0.5502], ["Al", 0.0578, 0.5514, 0.8388], ["O", 0.3586, 0.2898, 0.4867], ["O", 0.7639, 0.1801, 0.7834], ["Si", 0.402, 0.0851, 0.6889], ["O", 0.7655, 0.5898, 0.783], ["Al", 0.6251, 0.7036, 0.7213], ["O", 0.7278, 0.9755, 0.8576], ["O", 0.3007, 0.8878, 0.3605], ["Al", 0.7429, 0.3232, 0.3124], ["O", 0.467, 0.099, 0.5826], ["O", 0.1638, 0.1679, 0.2277], ["O", 0.0943, 0.748, 0.2728], ["Al", 0.3982, 0.9275, 0.4509], ["O", 0.5376, 0.5333, 0.7014], ["O", 0.2336, 0.6673, 0.8283], ["Si", 0.5478, 0.0274, 0.5564], ["O", 0.9904, 0.7237, 0.3555], ["O", 0.6216, 0.3715, 0.3284], ["Al", 0.7791, 0.5199, 0.5468], ["O", 0.4868, 0.8103, 0.3328], ["Al", 0.0365, 0.0592, 0.2747], ["Si", 0.3717, 0.798, 0.8523], ["O", 0.5651, 0.7898, 0.6722], ["Al", 0.3477, 0.2401, 0.2414], ["O", 0.5208, 0.9454, 0.2097], ["Al", 0.7545, 0.8478, 0.8223], ["O", 0.4533, 0.2329, 0.9085], ["O", 0.2824, 0.0749, 0.8373], ["Si", 0.9026, 0.3029, 0.7566], ["O", 0.5414, 0.0112, 0.402], ["O", 0.1927, 0.8591, 0.5548], ["O", 0.2944, 0.2552, 0.7577], ["O", 0.9036, 0.9283, 0.2424], ["O", 0.3855, 0.3259, 0.5934], ["O", 0.7237, 0.4779, 0.8774], ["O", 0.0514, 0.0374, 0.7046], ["O", 0.0273, 0.8015, 0.7447], ["O", 0.8993, 0.4792, 0.2999], ["O", 0.2633, 0.0076, 0.6528], ["O", 0.4089, 0.1344, 0.224], ["O", 0.2651, 0.7622, 0.6521], ["O", 0.2259, 0.1685, 0.4043], ["O", 0.2196, 0.4285, 0.5873], ["O", 0.4742, 0.9152, 0.8109], ["O", 0.7699, 0.0386, 0.6485], ["O", 0.3381, 0.8851, 0.8952], ["O", 0.8993, 0.5687, 0.6961], ["Al", 0.9298, 0.6159, 0.7616], ["O", 0.6962, 0.2909, 0.6311], ["Si", 0.775, 0.7836, 0.2632], ["O", 0.1517, 0.5849, 0.5264], ["O", 0.2474, 0.3201, 0.6755], ["Al", 0.8718, 0.686, 0.6585], ["O", 0.0379, 0.5034, 0.4352], ["Al", 0.4156, 0.3647, 0.7056], ["Al", 0.5957, 0.3146, 0.8616], ["Si", 0.5806, 0.7374, 0.3445], ["Al", 0.5311, 0.0882, 0.2405], ["O", 0.7333, 0.8242, 0.3178], ["O", 0.1092, 0.0396, 0.4935], ["Al", 0.8574, 0.4251, 0.4452], ["Si", 0.9478, 0.8877, 0.7385], ["Al", 0.7134, 0.1585, 0.6628], ["Al", 0.1544, 0.8539, 0.3262], ["Al", 0.6407, 0.0575, 0.8249], ["Al", 0.1381, 0.8979, 0.5009], ["O", 0.6381, 0.7238, 0.2278], ["Si", 0.2519, 0.1405, 0.4628], ["O", 0.7847, 0.7433, 0.8638], ["Al", 0.8314, 0.2561, 0.5194], ["O", 0.7067, 0.2411, 0.2493], ["O", 0.3358, 0.2655, 0.3129], ["O", 0.7994, 0.676, 0.5228], ["O", 0.8173, 0.5588, 0.611], ["Si", 0.1396, 0.6367, 0.4694], ["O", 0.7072, 0.8452, 0.4927], ["O", 0.4691, 0.4221, 0.2425], ["O", 0.7153, 0.1283, 0.5585], ["Si", 0.3621, 0.1706, 0.7903], ["H", 0.1313, 0.1414, 0.1931], ["H", 0.7683, 0.298, 0.2226], ["H", 0.3037, 0.6547, 0.227], ["H", 0.5791, 0.9058, 0.2178], ["H", 0.674, 0.9269, 0.8875], ["H", 0.4751, 0.67, 0.8653], ["H", 0.3885, 0.2641, 0.9177], ["H", 0.062, 0.4114, 0.9065]]}, "definitions": "The barrier for holes is the channel's valence edge less the insulator's, and that for electrons is the insulator's conduction edge less the channel's. By our own rule, the glass's valence edge passes over one filled level for every 20 anions, which in oxides usually puts it 0.2 to 0.7 eV under the highest, and with nitrogen can put it further. Its conduction edge passes over up to as many empty levels that are spread over fewer than ten atoms.", "run_times": ["r²SCAN and HSE06 on the channel in our DFT code, 2 runs (3 to 12 atoms): 22 to 28 s each on 16 vCPUs (AMD EPYC, Intel Xeon).", "melt, quench and vibrations of the glass with PET-MAD, 6 runs (116 atoms): 2,317 to 2,415 s each on 4 vCPUs (AMD EPYC).", "r²SCAN relaxation of the glass in our DFT code, 6 runs (116 atoms): 118 to 211 s each on 16 vCPUs (AMD EPYC, Intel Xeon).", "levels of the glass in our DFT code, once with HSE06 and twice with dielectric-dependent PBE0, 6 runs (116 atoms): 167 to 314 s each on 16 vCPUs (AMD EPYC, Intel Xeon).", "melt and quench of the film with PET-MAD, 16 runs (147 atoms): 955 to 2,383 s each on 4 vCPUs (AMD EPYC, Intel Xeon).", "relaxation of the sheet on the film with PET-MAD and D3, 16 runs (183 atoms): 334 to 704 s each on 4 vCPUs (AMD EPYC, Intel Xeon).", "r²SCAN+rVV10 relaxation of the stack in our DFT code, 16 runs (183 atoms): 50 to 267 s each on 16 vCPUs (AMD EPYC, Intel Xeon)."]}